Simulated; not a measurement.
{"formula": "PaMnH6", "space_group": "R-3m", "property": "effective masses", "method": {"name": "r²SCAN without spin–orbit coupling or phonons, as the bare bands' conductivity masses, averaged over each edge's carriers at 300 K", "program": "The DFT code and BoltzTraP2 26.3.1"}, "notes": ["A carrier's mass is the harmonic mean over directions.", "The distance to the next band is the least at one k-point, among the states within 0.1 eV of the edge.", "In reality an actinide's 5f bands are much changed by spin–orbit coupling and by correlation, which are left out, so the figures for any edge that is made of them are only a rough guide.", "Coordinates of k are in the reciprocal axes of the conventional cell.", "The remaining notes are on the crystal's structure and ground state.", "Few compounds of Pa have been made, so a missing competing phase is likelier than usual."], "caution": "Some of these results are doubtful; see the notes after them.", "structure": {"cell": {"a": 4.264, "c": 10.683}, "sites": [["Pa", "3a", 0, 0, 0], ["Mn", "3b", 0, 0, 0.5], ["H", "18h", 0.1518, 0.8482, 0.2454]], "relaxed_in": "r²SCAN", "starting_structure": "a calculated one from the Alexandria database"}, "values": {"electron_mass_mₑ": 4.2, "electron_masses_by_direction_mₑ": {"in the ab plane": 4.5, "along c": 3.7}, "electron_density_of_states_mass_mₑ": 6.5, "effective_density_of_conduction_states_at_300_K_per_cm3": 4.1e+20, "conduction_bottom_at": "near k = (0, 0.01, 0.38)", "distance_to_the_next_conduction_band_eV": 0.69, "hole_mass_mₑ": 2.4, "hole_masses_by_direction_mₑ": {"in the ab plane": 2.1, "along c": 3.0}, "hole_density_of_states_mass_mₑ": 7.9, "effective_density_of_valence_states_at_300_K_per_cm3": 5.6e+20, "valence_top_at": "near k = (0, 0.4, 1.4)", "distance_to_the_next_valence_band_eV": 0.32}, "ground_state": {"method": "r²SCAN", "program": "dft", "energy_above_hull_meV_per_atom": 0, "magnetic_order": "none"}, "notes_on_the_results": {"notes": ["HSE06 puts the conduction bottom at Γ, so the electrons' masses may differ from these.", "HSE06 puts the valence top near k = (0, 0.43, 1.29), so the holes' masses may differ from these.", "The gap of these bands, 0.57 eV, is well under HSE06's with spin–orbit coupling, 1.28, so their edges may be other states than the real ones, or have other shapes.", "The remaining notes are on the crystal's structure and ground state.", "At its size, the gap in r²SCAN is typically 20 to 40% too narrow, by our tests, and can be under half the real one."], "on_the_method": {"known_error": "We have no test on bands as narrow as its electrons', whose masses depend strongly on the functional, and whose real carriers often hop as small polarons."}}, "run_times": {"this_property": ["r²SCAN single point with band energies, 6 runs (8 atoms, 432 k-points): from 5 s (bands at 111 k-points) to 11 s (bands at 320 k-points) on 4 vCPUs, summing to 43 s.", "BoltzTraP2, band interpolation and Boltzmann transport (8 atoms, 3 bands, 614 irreducible k-points): 11 s on 4 vCPUs (AMD EPYC).", "Together these used 3.6 vCPU-minutes."]}}